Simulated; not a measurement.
{"formula": "Ba2MnS3", "space_group": "Pnma", "property": "dielectric response", "method": {"name": "r²SCAN+rVV10 finite displacements for the vibrations and the Born charges, by forces and Berry phases, and HSE06 perturbation theory for the electronic permittivity, at 0 K, in its magnetic order and averaged over that order's domains", "program": "dft", "known_error": "In our tests of this method on magnetic insulators in which HSE06 gave a value, most of them with a U, the electronic permittivity was typically 5% from the measured one (12 crystals, whose mean errors reached 10%), and the static one typically 7% (15, many measured at room temperature, whose mean errors reached 21%)."}, "notes": ["The indices and the reflectance, at normal incidence, hold well below the gap and above the vibrations, and the polarisability is by Clausius and Mossotti's relation. A single permittivity is a mean over directions, and the single index and the reflectance follow from the mean electronic permittivity. The principal indices are listed lowest first, and the birefringence is their spread.", "Tensors have x along a and y in the plane of a and b, and a Born tensor is that of the atom at its site's listed position, with a row for each direction of the field. An element's sites are numbered in the structure's order.", "The listed frequencies are harmonic, at Γ and transverse, with each degenerate set given once. Stability away from Γ wasn't calculated.", "The remaining notes are on the crystal's structure and ground state.", "Without a U, the gap in r²SCAN+rVV10 of a compound with moments on an open d shell can be several times too narrow.", "r²SCAN+rVV10 can choose the wrong magnetic order, or give one to a crystal that really has none."], "caution": "Some of these results are doubtful; see the notes after them.", "structure": {"cell": {"a": 8.795, "b": 4.295, "c": 17.057}, "sites": [["Ba", "4c", 0.0814, 0.25, 0.2131], ["Ba", "4c", 0.2417, 0.25, 0.9557], ["Mn", "4c", 0.1267, 0.25, 0.6326], ["S", "4c", -0.0053, 0.25, 0.3989], ["S", "4c", 0.1808, 0.25, 0.7709], ["S", "4c", 0.372, 0.25, 0.5723]], "relaxed_in": "r²SCAN+rVV10", "starting_structure": "a measured one from the Crystallography Open Database"}, "values": {"static_permittivity": 10.9, "electronic_permittivity": 4.83, "ionic_permittivity": 6.1, "refractive_index": 2.2, "principal_refractive_indices": [2.181, 2.193, 2.22], "birefringence": 0.038, "reflectance_below_the_gap": 0.14, "electronic_polarisability_Å3_per_formula_unit": 21.6, "static_permittivity_tensor": [[11.2, 0, 0], [0, 10.8, 0], [0, 0, 10.9]], "electronic_permittivity_tensor": [[4.76, 0, 0], [0, 4.93, 0], [0, 0, 4.81]], "born_charges_e": [{"site": "Ba1", "mean": 2.54, "tensor": [[2.57, 0, -0.45], [0, 2.85, 0], [-0.53, 0, 2.21]]}, {"site": "Ba2", "mean": 2.72, "tensor": [[2.76, 0, -0.04], [0, 2.32, 0], [-0.09, 0, 3.08]]}, {"site": "Mn", "mean": 1.71, "tensor": [[1.41, 0, -0.09], [0, 2.11, 0], [-0.09, 0, 1.63]]}, {"site": "S1", "mean": -2.29, "tensor": [[-1.97, 0, -0.09], [0, -2.97, 0], [-0.11, 0, -1.93]]}, {"site": "S2", "mean": -2.37, "tensor": [[-2.27, 0, 0.02], [0, -2.2, 0], [-0.07, 0, -2.63]]}, {"site": "S3", "mean": -2.32, "tensor": [[-2.5, 0, 0.11], [0, -2.1, 0], [0.1, 0, -2.36]]}], "infrared_active_frequencies_cm-1": [50, 68, 71, 83, 88, 107, 111, 112, 117, 119, 121, 128, 166, 170, 175, 185, 196, 198, 225, 228, 243, 243, 260, 279, 283, 293, 296], "permittivity_that_each_adds": [0.01, 0.01, 0.03, 0.01, 0.01, 0.06, 0.0, 0.21, 0.0, 0.01, 1.14, 0.91, 0.0, 0.1, 0.09, 1.19, 0.68, 0.52, 0.08, 0.1, 0.12, 0.06, 0.44, 0.03, 0.06, 0.1, 0.13], "other_optical_frequencies_cm-1": [40, 45, 46, 65, 67, 67, 71, 75, 78, 87, 90, 91, 94, 105, 105, 113, 114, 118, 121, 127, 134, 174, 177, 182, 182, 183, 183, 188, 189, 198, 204, 205, 220, 234, 250, 261, 265, 265, 279, 302, 305, 321], "highest_polar_longitudinal_frequency_cm-1": 325}, "ground_state": {"method": "r²SCAN+rVV10", "program": "dft", "energy_above_hull_meV_per_atom": 0, "magnetic_order": "antiferromagnetic"}, "notes_on_the_results": {"notes": ["Perturbation theory here doesn't take r²SCAN with spin, so the electronic permittivity is HSE06's, on the same structure. The field's k-mesh was a little too coarse. So HSE06's response is corrected by half of the change that PBEsol+U shows from that mesh to a converged one, since HSE06's electronic permittivity changed by about that share in our tests. Uncorrected, the mean electronic permittivity is 4.77.", "Of the 6.10 that the ions add to the mean permittivity, 1.19 comes from the vibration at 185 cm⁻¹ (kinetic energy 85% S and 12% Ba), 1.14 from that at 121 cm⁻¹ (36% S, 34% Ba and 30% Mn) and 0.91 from that at 128 cm⁻¹ (46% Ba, 37% S and 17% Mn). The lowest vibration that adds 0.1 or more is at 112 cm⁻¹ (55% Mn, 23% Ba and 21% S), and adds 0.21. The polar vibrations' mean frequency, weighted by what each adds and taken over inverse squares, is 157 cm⁻¹. That leaves out those under 107 cm⁻¹, which together add only 0.07.", "The lowest optical vibration's kinetic energy is 75% Ba and 17% S, and the highest one's 74% S and 23% Mn.", "The structure's symmetry forbids piezoelectricity.", "For comparison, the crystal was relaxed again and calculated wholly in PBEsol, with a U of 3.9 eV on Mn, without dispersion forces. Its volume there is 1.6% smaller. That gives a mean electronic permittivity of 5.53 and a static one of 12.3, with the lowest vibration at 39 cm⁻¹. That relaxation, and any run in PBEsol with phonons or Berry phases, count in this record's times, but not in its values."]}, "run_times": {"this_property": ["r²SCAN+rVV10 finite-difference Γ-point phonons with their ground state (48 atoms, 18 k-points, spin-polarised): 3.3 h on 16 vCPUs (AMD EPYC).", "r²SCAN+rVV10 single point with Berry-phase polarisation, 37 runs (48 atoms, 32 k-points, spin-polarised): 6.7 to 17 min each on 16 vCPUs (AMD EPYC), summing to 8.1 h.", "HSE06 single point (48 atoms, 4 k-points, spin-polarised): 84 s on 16 vCPUs (AMD EPYC).", "HSE06 DFPT permittivity and Born charges with their ground state (48 atoms, 4 k-points, spin-polarised): 2.3 h on 32 vCPUs (AMD EPYC).", "PBEsol+U single point, 3 runs (48 atoms, spin-polarised): from 15 s (8 k-points) to 29 s (36 k-points) on 16 vCPUs (AMD EPYC), summing to 72 s.", "PBEsol+U single point with band energies, 4 runs (48 atoms, 36 k-points, spin-polarised): from 34 s (bands at 5 k-points) to 86 s (bands at 34 k-points) on 16 vCPUs (AMD EPYC), summing to 4.1 min.", "PBEsol+U DFPT permittivity and Born charges with their ground state (48 atoms, 4 k-points, spin-polarised): 9.3 min on 16 vCPUs (AMD EPYC).", "PBEsol+U DFPT permittivity and Born charges with their ground state (48 atoms, 18 k-points, 6×6×6 k-mesh for the field's response in a reduced basis, spin-polarised): 68 min on 32 vCPUs (Intel Xeon).", "PBEsol+U relaxation (48 atoms, 8 k-points, spin-polarised, 5 steps): 25 s on 16 vCPUs (AMD EPYC).", "PBEsol+U DFPT Γ-point phonons, permittivity and Born charges with their ground state (48 atoms, 18 k-points, 6×6×6 k-mesh for the field's response in a reduced basis, spin-polarised): 76 min on 32 vCPUs (AMD EPYC).", "Together these used 337 vCPU-hours."]}}